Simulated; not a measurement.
{"formula": "HfTi3As2", "space_group": "I4mm", "property": "plasma frequency and Fermi velocity", "method": {"name": "r²SCAN", "program": "The DFT code and BoltzTraP2 26.3.1", "known_error": "In our tests on 28 metals, its plasma frequencies missed the measured ones by 13% in the median and were mostly too high, most of all in the magnets Fe and FeSn, at 1.7 and 2.6 times the measured."}, "notes": ["BoltzTraP2 interpolated the bands from 1183 irreducible k-points. The sums over the Fermi surface are at 300 K, without spin–orbit coupling. The plasma frequency is Drude's, unscreened. All electrons are taken to have one mean free path λ, which isn't calculated. Correlations that make electrons heavier are left out."], "values": {"plasma_frequency_eV": 3.59, "rms_fermi_velocity_1e5_m_per_s": 4.12, "resistivity_times_mean_free_path_1e-16_ohm_m2": 16.2, "lowest_plasma_frequency_eV": 2.09, "highest_plasma_frequency_eV": 4.15, "resistivity_times_mean_free_path_along_best_axis_1e-16_ohm_m2": 12.4, "resistivity_times_mean_free_path_along_worst_axis_1e-16_ohm_m2": 42.5}, "structure": {"cell": {"a": 3.711, "c": 14.479}, "sites": [["Hf", "2a", 0, 0, 0], ["Ti", "2a", 0, 0, 0.3586], ["Ti", "4b", 0, 0.5, 0.1823], ["As", "2a", 0, 0, 0.5474], ["As", "2a", 0, 0, 0.8144]], "relaxed_in": "r²SCAN", "starting_structure": "a calculated one, made by putting other elements into a structure from the Materials Project or the Crystallography Open Database and relaxing it with the learned potential PET-OMat"}, "ground_state": {"method": "r²SCAN", "program": "dft", "energy_above_hull_meV_per_atom": 16, "magnetic_order": "none"}, "notes_on_the_results": {"notes": ["The plasma frequency is 4.15 eV in the ab plane and 2.09 along c, with a root mean square of 3.59. On their own k-mesh, these sums have 0.48 states per eV and atom at the Fermi level.", "The resistivity times λ is 12.4 × 10⁻¹⁶ Ω m² in the ab plane and 42.5 along c, with a harmonic mean of 16.2."]}, "run_times": {"this_property": ["r²SCAN single point with band energies, 5 runs (6 atoms, 512 k-points): from 18 s (bands at 87 k-points) to 36 s (bands at 320 k-points) on 4 vCPUs (AMD EPYC), summing to 2.3 min.", "r²SCAN single point with band energies, 2 runs (6 atoms, 512 k-points): 12 s (bands at 525 k-points) and 19 s (bands at 1,183 k-points) on 16 vCPUs (AMD EPYC).", "BoltzTraP2, band interpolation and Boltzmann transport, 4 runs (6 atoms, 5 bands): from 4 s (87 irreducible k-points) to 11 s (1,183 irreducible k-points) on 4 vCPUs, summing to 25 s.", "Together these used 19 vCPU-minutes."]}}